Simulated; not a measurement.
{"title": "F₂ breaking the Ge–Si dimer bond of (*Ge)₂(*SiF)GeF, on Si₀.₅Ge₀.₅(100)-(2×1), with one F on each dimer atom", "sort": "cleavage of a dimer bond", "process": "chemical etching, by neutral molecules or atoms in a vacuum, with no ions, light or solvent", "equation": "(*Ge)₂(*SiF)GeF + F₂(g) → (*Ge)₂GeF₂ + *SiF₂", "notation": "A star marks an atom that is bound to the rest of the solid, a dot a dangling bond, and (g) one molecule or atom in the gas.", "surface": "Si₀.₅Ge₀.₅(100)-(2×1), with one F on each dimer atom. It was made from the H-ended face, with F in place of each H.", "molecules": ["F₂, fluorine"], "series": [{"series": "A molecule breaks one of a surface atom's bonds (the proton's relay: none; the surface: Si₀.₅Ge₀.₅(100)-(2×1), with one F on each dimer atom; the site: 1; the bond: to *SiF (a dimer bond); the atom's end groups: F; the atom's bonds to the solid: 3)", "what_changes": "the etchant", "here": "F₂"}, {"series": "A molecule breaks one of a surface atom's bonds (the etchant: F₂; the proton's relay: none; the surface: Si₀.₅Ge₀.₅(100)-(2×1), with one F on each dimer atom; the site: 1; the atom's end groups: F; the atom's bonds to the solid: 3; the kind of bond: one to the solid)", "what_changes": "the bond", "here": "to *SiF (a dimer bond)"}, {"series": "A molecule breaks one of a surface atom's bonds (the etchant: F₂; the proton's relay: none; the atom's end groups: F; the atom's bonds to the solid: 3; the kind of bond: one to the solid)", "what_changes": "the surface and its site, and where an atom has unlike bonds the one that breaks", "here": "Si₀.₅Ge₀.₅(100)-(2×1), with one F on each dimer atom; site 1; (*Ge)₂(*SiF)GeF; bond to *SiF (a dimer bond)"}, {"series": "A molecule breaks one of a surface atom's bonds (the etchant: F₂; the proton's relay: none; the surface: Si₀.₅Ge₀.₅(100)-(2×1), with one F on each dimer atom; the site: 1; the atom's end groups at first: F; the kind of bond: one to the solid; the earlier steps' gas: F₂)", "what_changes": "the number of earlier steps on that atom, and where an atom has unlike bonds the one that breaks", "here": "0, (*Ge)₂(*SiF)GeF, bond to *SiF (a dimer bond)"}, {"series": "A molecule breaks one of a surface atom's bonds (the etchant: X₂; the proton's relay: none; the surface: Si₀.₅Ge₀.₅(100)-(2×1), with one X on each dimer atom; the site: atom 52, (*Ge)₂(*SiX)GeX; the bond: to *SiX (a dimer bond); the atom's end groups: X; the atom's bonds to the solid: 3)", "what_changes": "the halogen X", "here": "F"}], "method": {"slab": "The slab was cut from the bulk crystal, with 7 atomic layers and an H-capped back. The lowest 2 layers and their H are held. For this record DFT relaxed all but the 32 held atoms of the slab's 80 (Ge₂₈Si₂₈H₁₆F₈), in a periodic cell of 11.07 by 11.07 Å at 90° (1.22 nm²) that is 25 Å high.", "dft": "Plane-wave PAW DFT, with a cutoff of 570 eV (around which the plane waves fade out), a 2×2 mesh of k-points shifted from Γ by 0.5 and 0.5 of a step, Gaussian smearing of 0.01 eV and a dipole correction. Each gas is one molecule in a box, at the same cutoff. Structures were converged on r²SCAN+rVV10's own forces, to 0.03 eV/Å unless a doubt says otherwise, by our optimiser, in which a learned potential only chooses the next point. Each energy is then a single point with a search for lower electronic states, magnetic ones included. The values in HSE06-D3(BJ), rev-vdW-DF2, RPBE and ωB97M-V are such single points on r²SCAN+rVV10's structures, and not those methods' own minima or saddles. RPBE has no dispersion term, so can put a state that dispersion binds, as it does a large adsorbed molecule, far too high.", "search": "Paths were searched with the potential PET-MAD (PET-MAD-S 1.6, learned from r²SCAN without spin), with D3(BJ) added. From 1 choice of reacting atoms it relaxed 80 poses with the bonds half made, tried to climb from 16 of them to saddles, and drove the bonds from 26 other starts, and found 3 paths, repeats included. One of the lowest paths was then tried in DFT. A path, or another reaction altogether, may exist. Beside those counts, a second search from 36 new starts, with another learned potential, offered DFT no further path. Paths that begin after some other reaction were refused. That was so for 17 of the first search's tries, so another reaction may come first. Products with no other broken bond were also sought from every side of the bond. DFT also relaxed an adsorbed form that an earlier search had met on this surface, for this step or another. That gave the adsorbed complex. A further try sought open lines along which to lead the etchant to the bond, but none looked promising in PET-MAD, so DFT followed none.", "zero_point_terms": "They are harmonic, from the vibrations of 12 atoms at and around the reacting bonds, with all the others held.", "warnings": "The optimiser's points go through the program's interface for dynamics, which can warn of a trajectory's energy whenever the search jumps to an unrelated structure. A real change of electronic state at a given structure shows against its single point, and is then listed as a doubt."}, "known_errors": ["Where 17 saddles from the same search were set against experiments, mostly for small molecules on silicon and metals, r²SCAN+rVV10's energy from the gas was off by 0.38 eV on average (70% of their mean size), and too low in 16. Against seven measured activation energies of eliminations from silanes, halodisilanes and germanes in the gas, r²SCAN+rVV10 with zero-point terms was off by 0.18 eV on average (8%), and missed our mark on the changes between like reactions (0.28 eV off, or about 100% of their mean size). On those molecules ωB97M-V (7%) and CCSD(T) (5%) met our marks. The highest step of one atom's removal didn't predict the measured activation energies of eight whole etches of Si and SiO₂, and missed our mark. Three of those, all by halogens or their atoms, had a stage for which no path to a stable product was found, and the other five were off by 0.8 eV on average (about 80%).", "In a random 44 steps with a whole barrier, a harder search from another seed moved that by a mean 0.04 eV (3%), and lowered no highest saddle by over 0.05 eV, but in two it found only a barrier 0.3 or 0.5 eV (5 or 48%) higher. Of eight with a partial or stray path, it lowered one by 1.05 eV (75% of those barriers' mean). Of 11 with no barrier, it gave a saddle in one. ", "Energies are electronic ones, extrapolated to no smearing, with no zero-point, thermal or entropy terms and no spin–orbit coupling. They hold for this slab and coverage, and the slab's size wasn't varied for this case."], "doubts": ["In this step both of the molecule's halves form new bonds. A step in which one atom is taken and the rest escapes as a radical wasn't searched, and may be easier.", "The alloy is one random arrangement, with each layer half Ge and every dimer Si–Ge, whereas Ge gathers at a real face."], "reacting_bonds": {"mechanism_searched": "The reacting Ge atom gains F, and the Si atom from which it parts gains F.", "where_the_product's_search_began": "directly", "bonds_to_form": ["Ge52–F81", "Si49–F82"], "bonds_to_break": ["F81–F82", "Ge52–Si49"]}, "outcome": "No path for this step was found, so the barrier is unknown. The search ended thus: “The etchant had already reacted where the path began.” The product is the lowest that a separate search with the potential found, relaxed by DFT.", "values": [{"quantity": "barrier", "definition": "No path was found.", "eV": null}, {"quantity": "adsorption energy", "definition": "The energy of the adsorbed complex less that of the reactants apart. It's negative where the gas binds, before it reacts. Only places near the reacting sites were searched.", "eV": {"r²SCAN+rVV10": -0.29, "HSE06-D3(BJ)": -0.06, "rev-vdW-DF2": -0.2, "RPBE": 0.15}, "agreement": "The slab's 3 methods with dispersion agree on the sign, and span 0.23 eV, or 79% of r²SCAN+rVV10's value. RPBE, without dispersion, has the opposite sign to r²SCAN+rVV10.", "zero_point_term_to_add_eV": {"r²SCAN+rVV10": 0.02}}, {"quantity": "reaction energy", "definition": "The energy of the surface after the step less that of the reactants apart. It's negative where the step releases energy.", "eV": {"r²SCAN+rVV10": -7.78, "HSE06-D3(BJ)": -7.49, "rev-vdW-DF2": -7.28, "RPBE": -6.59, "ωB97M-V": -7.87}, "agreement": "The slab's 4 methods with dispersion agree on the sign, and span 0.59 eV, or 8% of r²SCAN+rVV10's value. RPBE, without dispersion, has the same sign as r²SCAN+rVV10.", "zero_point_term_to_add_eV": {"r²SCAN+rVV10": 0.07}}], "states": {"about": "All of these are r²SCAN+rVV10's, unless a key names another method. An atom's number is its place in the cell, and a bonded neighbour is any atom within about 1.3 times the sum of the covalent radii, which at a saddle can be a mere contact. Energies count from the surface before the step, with any arriving gas far away. Bader's charges are left out where their basins were doubtful, and on a slab with covalent bonds between like atoms, where their signs can mislead. Löwdin's are on another scale, and are too positive by the electrons that their orbitals miss, as their mean shows. A slab's gap and edges are those of the whole thin slab at its k-points, surface states and underside included, so they aren't the material's own. Those points omit Γ, so they can overstate even the slab's gap, and serve only to compare states. Where a molecule has no bound empty level, its LUMO is a state of its box. The dipole is the whole cell's, and is positive where its positive end is on top.", "in_order": [{"state": "the surface before the step", "is": "a minimum", "lengths_Å": {"Ge52–Si49": 2.47}, "bonded_neighbours_Å": {"Si49": "F73 1.59, Si42 2.36, Ge41 2.39, Ge52 2.47", "Ge52": "F76 1.74, Ge44 2.44, Ge45 2.45, Si49 2.47"}, "loewdin_charges_e": {"Si49": 0.76, "Ge52": 0.58, "mean of all atoms": 0.04}, "gap_eV": {"r²SCAN+rVV10": 1.4, "HSE06-D3(BJ)": 1.82}, "band_edges_from_the_vacuum_eV": {"r²SCAN+rVV10": {"highest_filled": -7.02, "lowest_empty": -5.61}, "HSE06-D3(BJ)": {"highest_filled": -7.36, "lowest_empty": -5.54}}, "dipole_e_Å": -1.38}, {"state": "the arriving gas", "is": "a molecule of F₂", "lengths_Å": {"F81–F82": 1.4}, "bonded_neighbours_Å": {"F81": "F82 1.40", "F82": "F81 1.40"}, "loewdin_charges_e": {"F81": 0.02, "F82": 0.02, "mean of all atoms": 0.02}, "homo_lumo_gap_eV": {"r²SCAN+rVV10": 4.73, "HSE06-D3(BJ)": 7.19}}, {"state": "the adsorbed complex", "is": "a minimum off the path, the lowest that was found with the gas whole, which may lie at another site", "energy_eV": -0.29, "lengths_Å": {"F81–F82": 1.42, "F81–F78": 2.38, "F82–F80": 2.39}, "bonded_neighbours_Å": {"F78": "Ge54 1.75", "F80": "Ge56 1.75", "F81": "F82 1.42", "F82": "F81 1.42"}, "loewdin_charges_e": {"F78": -0.45, "F80": -0.45, "F81": 0.0, "F82": 0.0, "mean of all atoms": 0.04}, "gap_eV": {"r²SCAN+rVV10": 1.0, "HSE06-D3(BJ)": 1.82}, "dipole_e_Å": -1.37}, {"state": "the surface after the step", "is": "a minimum", "energy_eV": -7.78, "lengths_Å": {"Ge52–F81": 1.72, "Si49–F82": 1.59, "F81–F82": 2.66, "Ge52–Si49": 4.18}, "bonded_neighbours_Å": {"Si49": "F82 1.59, F73 1.59, Si42 2.34, Ge41 2.38", "Ge52": "F81 1.72, F76 1.77, Ge44 2.43, Ge45 2.44", "F81": "Ge52 1.72", "F82": "Si49 1.59"}, "loewdin_charges_e": {"Si49": 1.29, "Ge52": 1.08, "F81": -0.44, "F82": -0.45, "mean of all atoms": 0.04}, "gap_eV": {"r²SCAN+rVV10": 1.47, "HSE06-D3(BJ)": 1.89}, "band_edges_from_the_vacuum_eV": {"r²SCAN+rVV10": {"highest_filled": -7.02, "lowest_empty": -5.55}, "HSE06-D3(BJ)": {"highest_filled": -7.37, "lowest_empty": -5.48}}, "dipole_e_Å": -1.4}]}, "structures": {"about": "Positions in Å of the reacting groups and the atoms that hold them, with the vacuum along +z. The minima and saddles are r²SCAN+rVV10's. The slab is periodic in its plane, so two bonded atoms may be printed a cell apart.", "the surface before the step": "Ge41 4.21 4.11 13.96; Si42 6.96 6.85 13.84; Ge44 6.84 1.40 13.95; Ge45 9.67 4.22 13.86; Si49 6.04 5.11 15.12; Ge52 7.77 3.33 15.11; F73 5.70 5.54 16.62; F76 8.23 2.96 16.75", "the surface after the step": "Ge41 4.17 4.11 13.94; Si42 6.96 6.91 13.81; Ge44 6.80 1.35 13.94; Ge45 9.71 4.26 13.85; Si49 5.54 5.63 15.15; Ge52 8.46 2.64 15.17; F73 4.58 6.62 15.94; F76 9.72 1.40 15.32; F81 8.22 2.97 16.83; F82 6.41 4.81 16.21"}, "run_times": ["r²SCAN+rVV10 relaxation, with the learned potential PET-MAD choosing the steps, 5 runs (80 to 82 atoms): 42 to 153 s each on 16 vCPUs (AMD EPYC, Intel Xeon, Intel Xeon 6975P-C).", "r²SCAN+rVV10 single point, with a search for lower electronic states, 10 runs (80 to 82 atoms): 64 to 435 s each on 16 vCPUs (AMD EPYC, AMD EPYC 9755, Intel Xeon).", "search for the step's paths with the learned potential PET-MAD and D3(BJ), 2 runs (82 atoms): 794 to 3,915 s each on 16 vCPUs (AMD EPYC).", "starts for a second search with the learned potential PET-MAD and D3(BJ), 2 runs (82 atoms): 274 to 378 s each on 8 vCPUs (AMD EPYC).", "searches for saddles and their ends with a learned potential, and not DFT, 2 runs (82 atoms): 47 to 192 s each on one shared H100.", "r²SCAN+rVV10 relaxation of a molecule in the DFT code, with the learned potential PET-MAD choosing the steps (2 atoms): 16 s on 8 vCPUs (AMD EPYC).", "r²SCAN+rVV10 single point of a molecule in the DFT code, with a search for lower electronic states (2 atoms): 18 s on 8 vCPUs (AMD EPYC).", "r²SCAN+rVV10 search for saddles and their ends in the DFT code, with the learned potential PET-MAD choosing the steps, 3 runs (82 atoms): 1,274 to 2,106 s each on 16 vCPUs (AMD EPYC).", "search for the lowest product with the learned potential PET-MAD and D3(BJ) (82 atoms): 319 s on 16 vCPUs (AMD EPYC).", "rev-vdW-DF2 single point of a molecule in the DFT code, with a search for lower electronic states (2 atoms): 8 s on 8 vCPUs (AMD EPYC).", "RPBE single point of a molecule in the DFT code, with a search for lower electronic states (2 atoms): 5 s on 8 vCPUs (AMD EPYC).", "HSE06-D3(BJ) single point of a molecule in the DFT code, with a search for lower electronic states (2 atoms): 14 s on 8 vCPUs (AMD EPYC).", "ωB97M-V single point of a molecule in the DFT code, with a search for lower electronic states (2 atoms): 33 s on 8 vCPUs (AMD EPYC).", "rev-vdW-DF2 single point, with a search for lower electronic states, 3 runs (80 to 82 atoms): 61 to 199 s each on 16 vCPUs (AMD EPYC, AMD EPYC 9755).", "RPBE single point, with a search for lower electronic states, 3 runs (80 to 82 atoms): 67 to 124 s each on 16 vCPUs (AMD EPYC, Intel Xeon 6975P-C).", "HSE06-D3(BJ) single point, with a search for lower electronic states, 2 runs (80 to 82 atoms): 24 s each on one H200.", "ωB97M-V single point, with a search for lower electronic states (80 atoms): 57 s on one H200.", "ωB97M-V single point, with a search for lower electronic states (82 atoms): 58 s on one H100.", "r²SCAN+rVV10 force constants by finite differences in the DFT code, 4 runs (80 to 82 atoms): 1,170 to 4,473 s each on 16 vCPUs (AMD EPYC 9755, Intel Xeon 6975P-C).", "r²SCAN+rVV10 force constants by finite differences in the DFT code (2 atoms): 20 s on 8 vCPUs (AMD EPYC).", "HSE06-D3(BJ) single point, with a search for lower electronic states (82 atoms): 23 s on one H100.", "rev-vdW-DF2 single points on 2 structures in the DFT code, with a search for lower electronic states (82 atoms): 404 s on 16 vCPUs (AMD EPYC 9755).", "RPBE single points on 2 structures in the DFT code, with a search for lower electronic states (82 atoms): 441 s on 16 vCPUs (AMD EPYC 9755).", "HSE06-D3(BJ) single points on 2 structures in the DFT code, with a search for lower electronic states (82 atoms): 64 s on one H100.", "search for open lines to the bond with the learned potential PET-MAD and D3(BJ) (82 atoms): 402 s on 16 vCPUs (Intel Xeon).", "search for an intact product with the learned potential PET-MAD and D3(BJ) (82 atoms): 261 s on 16 vCPUs (Intel Xeon)."]}